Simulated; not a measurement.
{"material": "amorphous SiO₂/largely crystalline HfO₂ with an oxide layer of 75% Sm and 25% Al", "family": "dipole layers between amorphous silica and largely crystalline hafnia", "design": {"dopant": "Sm", "codopant": "Al", "share": 25}, "added_cations_1e14_per_cm2": {"Al": 1.81, "Sm": 5.44}, "method": "Learned potentials made this structure. NEP89 quenched the two films, and PET-MAD relaxed them, and then, with every mass set to 25 u, melted the middle of the stack at 5000 K, held it at 3200 K for 4.5 ps, cooled it to 1400 K in 9 ps and then to 100 K, and relaxed it. r²SCAN in our DFT code at 500 eV (PAW, Γ point, dipole correction) then relaxed it for up to 12 steps, towards 0.12 eV/Å. Atoms tagged 0 stayed where the potentials put them, and those tagged 2 moved as one body. The undoped stacks' and crystalline oxides' values were calculated beforehand in our DFT code, with the same PAW files. A threshold shift is the vacuum step of a blank, which is the same stack with a layer of HfO₂, less this stack's. The learned potential is poor for open 4f shells, so it melted Y in place of Sm, and only the DFT relaxation tells the two apart. There Sm is trivalent, with its 4f electrons held in the core, so their levels are left out of the gap.", "check_against_measurements": "This method missed its check: for six elements, differences between mean shifts were 0.32 V off, where 0.25 was allowed and predicting no change gives 0.44. That supports a large change's direction, and not its size. The other quantities are unchecked. Measured with Al alone, in other stacks: +40 mV for each 10¹⁴/cm² (Suarez-Segovia et al., IEEE Electron Device Letters), and +0.12 V for 0.56 nm of its oxide (Zheng et al., IEEE Transactions on Electron Devices, 2022). No measured shift was compared for Sm.", "limits": "There is no silicon channel, gate metal or fixed charge, and the layer was put at the interface by hand. The potentials have no explicit long-range electrostatics. PET-MAD's energies favour large dipoles more than r²SCAN's do, so it probably exaggerates differences between layers. The slab's free faces can set its gap. The melt's height is fixed by an assumed volume for each oxide, which the added thickness mostly repeats.", "note": "This is one small glass. Its step scatters from glass to glass by 0.6 to 1.2 V, depending on the layer, so only the mean of many is a prediction. A state's shares are as our DFT code divides it among the atoms, and another division would give other shares.", "caution": "Some of these results are doubtful; see the notes after them.", "zero_of_the_shifts": "The blank only adds HfO₂ to HfO₂, which should shift nothing, yet its vacuum step lies 0.26 ± 0.05 V from that of the stack with no layer, for an unknown cause. So the zero of these shifts is unsure by about that much, and those from the blank were mostly more negative than the measured ones.", "threshold_shift_of_all_cells_V": {"mean": -0.41, "standard_error": 0.08, "cells": 128, "mean_from_the_stack_with_no_layer": -0.145}, "r2SCAN": {"vacuum_step_hafnia_less_silica_eV": -1.682, "slab_gap_eV": 4.265, "highest_filled_state_shares": {"Si": 0.0, "O": 0.96, "Hf": 0.04, "Sm": 0.0, "Al": 0.0}, "lowest_empty_state_shares": {"Si": 0.0, "O": 0.39, "Hf": 0.61, "Sm": 0.0, "Al": 0.0}, "threshold_shift_V": -0.623, "largest_force_left_eV_per_angstrom": 0.112, "dopants": {"Al": {"effective_coordination_number": 3.98, "oxygen_bond_angstrom": 1.765, "share_of_its_oxygens_on_Si": 0.25, "share_of_its_oxygens_on_Hf": 0.62}, "Sm": {"effective_coordination_number": 5.55, "oxygen_bond_angstrom": 2.328, "share_of_its_oxygens_on_Si": 0.5, "share_of_its_oxygens_on_Hf": 0.57}}, "Si_O_Si_bridges": 42, "oxygens_on_one_Si": 12, "O_O_bonds": 0}, "structure_from_the_learned_potentials": {"cell_angstrom": [10.5, 10.5, 29.0], "elements": "Si O Si Si Si O O Si O O Si O O O O O Si O Si O O O O Si O Si Si O O O O Si O O O Si Si Si O O O Si Si Si Si O Si O O O O O O Si O O Si O O O O O O O O O Si O O Si O O Hf Hf O O O O Hf O Hf O O O O O O O Hf O O O O Hf Hf O O O Hf Hf O O Hf Hf O O O Hf O O O O O O O Hf Hf O Hf O O O O O O O O Hf O Hf O Hf Hf O O Hf O Hf O Hf O Hf Hf O Sm Al O O Sm Sm O Sm O Al O O O Sm O O Sm O O O", "tags": "00010100000110000111010101100011010000111011011010101100001101001110101121222121112211121121222212212221221122112221221111221112121121122122111111111111111111111111", "positions_angstrom": [[4.517, 4.554, 6.144], [3.075, 4.313, 6.837], [4.161, 9.939, 6.161], [7.019, 0.903, 11.923], [8.043, 7.101, 6.227], [4.187, 0.521, 10.225], [4.951, 3.144, 5.488], [3.866, 0.668, 8.642], [1.1, 3.578, 8.504], [8.564, 9.489, 8.593], [5.426, 1.963, 6.504], [10.312, 0.265, 10.039], [5.867, 3.071, 14.059], [9.339, 2.092, 8.232], [1.422, 2.11, 6.397], [8.844, 5.83, 5.63], [1.598, 0.598, 6.977], [6.261, 10.016, 12.206], [3.463, 10.441, 11.597], [7.858, 0.608, 10.593], [9.036, 8.365, 6.289], [3.861, 5.876, 11.316], [6.899, 2.22, 7.07], [5.537, 3.417, 12.508], [2.257, 0.732, 8.456], [5.462, 6.044, 11.174], [8.913, 9.974, 10.105], [7.51, 6.721, 7.724], [4.508, 1.939, 7.858], [8.569, 0.456, 6.335], [10.361, 0.067, 12.706], [9.836, 8.929, 12.762], [5.689, 4.797, 7.251], [2.791, 5.688, 13.756], [2.621, 10.382, 5.942], [6.006, 6.187, 8.023], [9.541, 4.578, 6.346], [8.461, 1.982, 6.851], [6.088, 7.32, 12.01], [5.836, 6.105, 9.621], [9.079, 8.821, 11.272], [9.264, 9.726, 7.125], [2.956, 4.981, 12.352], [4.584, 5.216, 16.411], [1.624, 3.633, 6.951], [1.962, 10.043, 11.176], [0.719, 0.513, 11.334], [5.227, 0.574, 5.69], [6.182, 4.79, 11.943], [0.638, 4.596, 6.087], [1.544, 4.566, 11.692], [5.017, 7.252, 7.302], [1.204, 2.029, 11.441], [5.431, 8.715, 12.6], [9.304, 4.631, 7.979], [4.519, 5.859, 5.153], [5.155, 7.275, 5.676], [0.322, 10.137, 7.17], [7.802, 1.248, 13.326], [3.98, 8.912, 11.964], [6.736, 7.377, 5.292], [5.51, 5.315, 17.792], [4.384, 8.617, 5.255], [4.37, 9.854, 7.801], [10.143, 3.222, 13.122], [9.859, 3.624, 10.459], [0.388, 3.418, 11.734], [8.979, 3.137, 5.829], [5.444, 8.461, 14.182], [10.008, 3.449, 8.864], [3.899, 3.608, 12.59], [8.74, 8.721, 13.959], [3.678, 2.911, 22.327], [2.099, 4.789, 19.958], [8.921, 1.5, 21.841], [3.68, 1.539, 23.801], [1.931, 4.029, 22.024], [3.85, 0.638, 19.519], [0.179, 2.915, 22.322], [7.06, 8.363, 20.012], [5.386, 9.763, 19.551], [2.124, 3.75, 18.232], [5.427, 1.501, 21.841], [3.676, 6.799, 23.772], [0.613, 7.518, 16.11], [9.835, 4.647, 18.099], [3.819, 5.857, 19.663], [1.933, 9.286, 22.013], [5.538, 4.388, 19.63], [7.131, 0.363, 19.81], [7.179, 4.36, 23.845], [0.28, 3.668, 20.278], [3.675, 4.357, 23.847], [0.182, 8.169, 22.293], [5.427, 5.507, 23.411], [8.927, 4.026, 22.03], [6.991, 8.546, 16.208], [3.684, 9.595, 23.831], [8.932, 0.245, 23.419], [10.245, 6.474, 17.51], [5.426, 4.027, 22.035], [0.181, 4.36, 23.84], [7.181, 8.166, 22.297], [3.556, 2.224, 18.207], [0.178, 6.799, 23.765], [5.424, 6.754, 21.819], [5.008, 8.295, 18.029], [8.792, 4.135, 19.828], [5.436, 9.284, 22.016], [1.931, 6.759, 21.815], [9.156, 7.883, 18.395], [3.687, 3.352, 20.182], [7.176, 1.541, 23.802], [0.183, 9.597, 23.831], [0.181, 1.54, 23.792], [8.755, 9.515, 19.638], [3.683, 8.167, 22.294], [7.176, 6.8, 23.773], [7.285, 1.46, 18.059], [1.354, 6.414, 18.893], [6.052, 2.175, 11.617], [0.18, 9.31, 20.255], [8.923, 6.756, 21.816], [7.185, 9.596, 23.836], [5.54, 2.738, 18.352], [3.194, 9.126, 15.673], [8.548, 6.51, 16.287], [1.93, 5.507, 23.404], [7.094, 3.145, 20.289], [7.176, 2.913, 22.328], [2.072, 9.192, 18.1], [5.187, 9.468, 16.062], [8.928, 5.507, 23.406], [0.391, 2.691, 16.057], [7.358, 5.504, 19.532], [5.434, 0.245, 23.42], [1.934, 1.503, 21.839], [0.326, 2.769, 17.937], [8.931, 9.284, 22.014], [1.934, 0.245, 23.417], [3.026, 1.132, 16.575], [1.992, 10.181, 19.892], [3.168, 7.367, 18.421], [3.377, 6.33, 16.68], [9.865, 1.636, 14.553], [2.005, 10.151, 16.554], [5.611, 5.79, 15.308], [1.418, 1.25, 18.761], [7.171, 7.004, 14.575], [6.972, 7.046, 18.001], [5.413, 0.703, 15.076], [9.284, 9.023, 16.176], [3.536, 0.868, 12.891], [6.78, 1.704, 14.702], [0.469, 10.372, 15.71], [3.568, 8.643, 20.18], [8.736, 10.406, 17.857], [3.741, 2.126, 14.651], [4.039, 3.685, 16.265], [0.608, 8.028, 13.053], [2.1, 7.53, 14.525], [8.946, 2.431, 18.703], [7.901, 1.757, 16.013], [5.725, 0.144, 17.679]]}, "structure_after_r2SCAN": {"cell_angstrom": [10.5, 10.5, 29.0], "elements": "Si O Si Si Si O O Si O O Si O O O O O Si O Si O O O O Si O Si Si O O O O Si O O O Si Si Si O O O Si Si Si Si O Si O O O O O O Si O O Si O O O O O O O O O Si O O Si O O Hf Hf O O O O Hf O Hf O O O O O O O Hf O O O O Hf Hf O O O Hf Hf O O Hf Hf O O O Hf O O O O O O O Hf Hf O Hf O O O O O O O O Hf O Hf O Hf Hf O O Hf O Hf O Hf O Hf Hf O Sm Al O O Sm Sm O Sm O Al O O O Sm O O Sm O O O", "tags": "00010100000110000111010101100011010000111011011010101100001101001110101121222121112211121121222212212221221122112221221111221112121121122122111111111111111111111111", "positions_angstrom": [[4.517, 4.554, 6.144], [3.075, 4.313, 6.837], [4.161, 9.939, 6.161], [6.99, 0.903, 11.882], [8.043, 7.101, 6.227], [4.207, 0.511, 10.21], [4.951, 3.144, 5.488], [3.866, 0.668, 8.642], [1.1, 3.578, 8.504], [8.564, 9.489, 8.593], [5.426, 1.963, 6.504], [10.301, 0.342, 10.003], [5.774, 3.073, 13.967], [9.339, 2.092, 8.232], [1.422, 2.11, 6.397], [8.844, 5.83, 5.63], [1.598, 0.598, 6.977], [6.216, 10.028, 12.18], [3.442, 10.398, 11.532], [7.856, 0.591, 10.581], [9.036, 8.365, 6.289], [3.864, 5.949, 11.342], [6.899, 2.22, 7.07], [5.509, 3.4, 12.404], [2.257, 0.732, 8.456], [5.463, 6.059, 11.156], [8.934, 9.996, 10.077], [7.51, 6.721, 7.724], [4.508, 1.939, 7.858], [8.569, 0.456, 6.335], [10.369, 0.054, 12.644], [9.868, 8.915, 12.67], [5.689, 4.797, 7.251], [2.784, 5.443, 13.747], [2.621, 10.382, 5.942], [6.006, 6.187, 8.023], [9.541, 4.578, 6.346], [8.461, 1.982, 6.851], [6.118, 7.349, 11.932], [5.824, 6.082, 9.608], [9.136, 8.806, 11.182], [9.264, 9.726, 7.125], [2.956, 4.932, 12.256], [4.568, 5.196, 16.377], [1.624, 3.633, 6.951], [1.94, 10.054, 11.08], [0.72, 0.541, 11.293], [5.227, 0.574, 5.69], [6.174, 4.806, 11.93], [0.638, 4.596, 6.087], [1.55, 4.606, 11.538], [5.017, 7.252, 7.302], [1.176, 2.058, 11.494], [5.401, 8.711, 12.536], [9.304, 4.631, 7.979], [4.519, 5.859, 5.153], [5.155, 7.275, 5.676], [0.322, 10.137, 7.17], [7.741, 1.28, 13.285], [3.958, 8.866, 11.864], [6.736, 7.377, 5.292], [5.478, 5.286, 17.758], [4.384, 8.617, 5.255], [4.37, 9.854, 7.801], [10.148, 3.409, 13.097], [9.829, 3.622, 10.448], [0.383, 3.483, 11.695], [8.979, 3.137, 5.829], [5.356, 8.409, 14.105], [10.008, 3.449, 8.864], [3.879, 3.544, 12.328], [8.746, 8.732, 13.828], [3.679, 2.92, 22.239], [2.103, 4.83, 19.896], [8.923, 1.51, 21.754], [3.682, 1.548, 23.714], [1.932, 4.038, 21.937], [3.857, 0.646, 19.429], [0.181, 2.924, 22.235], [7.056, 8.38, 19.927], [5.393, 9.78, 19.468], [2.116, 3.804, 18.172], [5.428, 1.51, 21.753], [3.677, 6.808, 23.685], [0.683, 7.535, 16.053], [9.822, 4.675, 18.009], [3.814, 5.892, 19.593], [1.934, 9.295, 21.925], [5.542, 4.388, 19.584], [7.13, 0.381, 19.767], [7.18, 4.369, 23.758], [0.283, 3.699, 20.194], [3.676, 4.366, 23.76], [0.183, 8.178, 22.206], [5.428, 5.516, 23.323], [8.928, 4.035, 21.943], [6.982, 8.554, 16.054], [3.686, 9.604, 23.744], [8.933, 0.254, 23.331], [10.281, 6.5, 17.438], [5.428, 4.036, 21.948], [0.182, 4.368, 23.752], [7.183, 8.175, 22.21], [3.552, 2.267, 18.142], [0.179, 6.808, 23.677], [5.425, 6.763, 21.731], [4.988, 8.324, 17.927], [8.799, 4.136, 19.74], [5.437, 9.293, 21.928], [1.932, 6.768, 21.727], [9.202, 7.897, 18.339], [3.678, 3.373, 20.11], [7.177, 1.55, 23.715], [0.184, 9.606, 23.744], [0.182, 1.549, 23.705], [8.76, 9.527, 19.565], [3.684, 8.176, 22.207], [7.177, 6.808, 23.686], [7.275, 1.499, 18.04], [1.357, 6.446, 18.831], [6.061, 2.182, 11.512], [0.183, 9.346, 20.184], [8.924, 6.765, 21.728], [7.186, 9.605, 23.749], [5.538, 2.737, 18.309], [3.216, 9.128, 15.641], [8.611, 6.543, 16.185], [1.931, 5.516, 23.316], [7.111, 3.12, 20.196], [7.177, 2.922, 22.24], [2.054, 9.22, 18.042], [5.194, 9.485, 15.988], [8.93, 5.516, 23.318], [0.554, 2.758, 15.964], [7.344, 5.488, 19.508], [5.435, 0.254, 23.332], [1.936, 1.512, 21.752], [0.355, 2.81, 17.851], [8.932, 9.293, 21.926], [1.935, 0.254, 23.33], [3.039, 1.115, 16.57], [1.997, 10.22, 19.821], [3.159, 7.398, 18.34], [3.376, 6.325, 16.61], [9.853, 1.709, 14.489], [2.028, 10.146, 16.489], [5.61, 5.74, 15.276], [1.406, 1.296, 18.719], [7.21, 6.919, 14.405], [6.973, 7.032, 17.892], [5.354, 0.727, 15.016], [9.304, 9.047, 16.076], [3.486, 0.795, 12.838], [6.707, 1.74, 14.66], [0.54, 10.432, 15.606], [3.573, 8.657, 20.097], [8.732, 10.437, 17.811], [3.557, 2.175, 14.584], [4.017, 3.669, 16.279], [0.627, 7.993, 12.945], [2.203, 7.469, 14.413], [8.97, 2.456, 18.6], [7.842, 1.82, 15.963], [5.78, 0.138, 17.608]]}, "notes_on_the_results": {"known_limit": "Where our DFT code holds a lanthanide's 4f shell in the core, it uses pslibrary's PAW files with an added f projector. That projector was set by agreement with VASP, so a repeat in VASP isn't wholly independent. "}, "run_times": ["melt and quench of 2 cells with the learned potential PET-MAD, 64 runs (164 atoms): 2,030 to 4,439 s each on 4 vCPUs (AMD EPYC, Intel Xeon).", "r²SCAN relaxation in our DFT code, 128 runs (164 atoms): 111 to 1,265 s each on 16 vCPUs (AMD EPYC, Intel Xeon).", "HSE06 single point in our DFT code, 4 runs (164 atoms): 467 to 897 s each on 16 vCPUs (AMD EPYC, Intel Xeon)."]}